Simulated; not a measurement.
{"formula": "RbHoO2", "space_group": "R-3m", "property": "infrared spectrum", "method": {"name": "r²SCAN, from the harmonic vibrations at Γ and the Born charges", "program": "our DFT code", "known_error": "In our tests of r²SCAN on 200 measured infrared and Raman lines of 41 crystals, half of the frequencies were within 1.6% and nine in ten within 7%, soft ones worst, but no intensity was compared with a measurement; none of those tests used our PAW files with 4f in the core."}, "notes": ["By symmetry, the optical modes are A1g + Eg, seen in Raman spectra alone; and 2A2u + 2Eu, seen in infrared spectra alone.", "Only a few kinds of bond are examined in naming a mode's motion, so it may also stretch others.", "The lines are at their harmonic, transverse frequencies. Stability away from Γ wasn't calculated. Intensities are areas, averaged over directions and for a mole of the formula as it's written. A relative one has the largest as 100, and is null where symmetry forbids the line. Brackets give the direction of the field that is absorbed. Only the main shares of the kinetic energy are given.", "The remaining notes are on the crystal's structure and ground state.", "Ho is calculated as trivalent, with its 4f electrons held in the core, so their moment and levels are left out. Its PAW file is pslibrary's, regenerated with an added f projector that was set by agreement with VASP.", "The gap in r²SCAN is usually too narrow, but the 4f levels that are left out, above all Pr's and Tb's, can really lie inside a wide gap, and make the real one narrower still."], "values": {"infrared_active_lines": 4, "strongest_line_cm-1": 237, "its_intensity_km_per_mol": 1891, "total_intensity_km_per_mol": 2502, "highest_polar_longitudinal_frequency_cm-1": 504, "lines": [{"frequency_cm-1": 70, "symmetry": "Eu (⊥ c)", "relative_intensity": 0, "raman_active": false, "kinetic_energy": "Rb 69%, Ho 29%"}, {"frequency_cm-1": 147, "symmetry": "A2u (∥ c)", "relative_intensity": 5, "raman_active": false, "kinetic_energy": "Rb 69%, Ho 20%"}, {"frequency_cm-1": 237, "symmetry": "Eu (⊥ c)", "relative_intensity": 100, "raman_active": false, "kinetic_energy": "O 87%", "motion": "stretches Ho–O"}, {"frequency_cm-1": 338, "symmetry": "A2u (∥ c)", "relative_intensity": 27, "raman_active": false, "kinetic_energy": "O 78%, Ho 21%"}, {"frequency_cm-1": 367, "symmetry": "Eg", "relative_intensity": null, "raman_active": true, "kinetic_energy": "O 100%", "motion": "stretches Ho–O"}, {"frequency_cm-1": 487, "symmetry": "A1g", "relative_intensity": null, "raman_active": true, "kinetic_energy": "O 100%"}]}, "structure": {"cell": {"a": 3.456, "c": 19.498}, "sites": [["Rb", "3a", 0, 0, 0], ["Ho", "3b", 0, 0, 0.5], ["O", "6c", 0, 0, 0.225]], "relaxed_in": "r²SCAN", "starting_structure": "a measured one from the Crystallography Open Database"}, "ground_state": {"method": "r²SCAN", "program": "our DFT code", "energy_above_hull_meV_per_atom": 0, "magnetic_order_without_4f_moments": "none"}, "notes_on_the_results": {"notes": ["The Born charges, as means over directions and each element's atoms, are 1.27 for Rb, 3.61 for Ho and −2.44 for O. A line's dipole needn't follow from the mean Born charges, since their principal values run from 1.07 to 1.68 for Rb and from 2.52 to 4.16 for Ho."]}, "run_times": {"this_property": ["Our DFT code, r²SCAN DFPT Γ-point phonons, permittivity and Born charges with their ground state (4 atoms, 196 k-points, 256-point k-mesh for the field's response in a reduced basis, 672-point k-mesh for the sum of the electric susceptibility): 1.9 min on 4 vCPUs (Intel Xeon)."]}}